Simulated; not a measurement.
{"material": "amorphous La₂O₃", "defect": "Se in place of O", "method": "These results are calculated by density functional theory, in the hybrid HSE06 unless a key names another functional. The film is modelled by 6 periodic cells, with no surface, which were chosen from 9 for a low energy and a wide gap. First the learned potential PET-MAD-S 1.6 quenched them from the melt at about 400 K/ps, with springs to keep hot anions from pairing. r²SCAN then aged each by keeping whichever of over 100 local disturbances lowered it, and r²SCAN+rVV10 relaxed it to zero stress. Plain r²SCAN then relaxed its atoms once more. Each site is a random O atom of a cell. The film only relaxes about the defect, and isn't melted or annealed with it, so an impurity that was there during growth may be bonded otherwise. Our plane-wave PAW DFT code relaxed each charge at fixed volume and spin, first in r²SCAN (500 eV) from distorted starts and from the neighbouring charges' structures, and then in HSE06 (450 eV) from the best of those, at Γ. Spin–orbit coupling and zero-point motion are left out. Charged cells have Kumagai and Oba's correction, and vertical levels that of Gake et al., both in our own code, with the film's dielectric constants from perturbation theory in r²SCAN, at Γ in one to three of its cells.", "known_error": "In our tests, mostly on vacancies, H and main-group guests in oxides and nitrides, a site's thermodynamic level in HSE06 moved by 0.05 eV in VASP at the same structures (root mean square), by 0.2 in a cell four times as large, and by 0.2 with 60% more starts, which moved a mean of six sites by 0.1. Most hardly moved, and a few by 1 eV or more. Those starts moved HSE06's vertical levels by 0.4 eV, and formation energies in both HSE06 and r²SCAN by 0.2, apart from two sites in Si₃N₄. Where we compared them, HSE06's gaps of such cells lay from about 1.5 eV under measured ones (SiO₂ and AlN) to about 1 over (Nb₂O₅), so whether a level near an edge is in a real film's gap isn't settled.", "check_against_measurements": "In HSE06, eleven vertical levels in amorphous oxides were 0.9 eV from measured absorption, photoemission and detrapping energies (root mean square), which misses our bar of 0.6, though an absorption also has the attraction that these leave out. The error in a change was 1.2 eV, against 2.1 for predicting none. HSE06's thermodynamic levels in two silicate glasses failed against redox potentials in melts: under 80% of pairs were in order, and changes were worse than predicting none. A melt compensates each charge and these cells don't, and the errors follow the defect's charge, by about 1 eV for each unit.", "definitions": "A level is the Fermi level at which two relaxed charges are equal in energy, whatever barrier lies between them. A vertical level keeps the atoms of its first charge, and has no attraction between electron and hole. Each method's edges are its own highest filled and lowest empty levels of the same cell with nothing added. They can be tail states, and they and the film's own traps can lie on the miscoordinated atoms that a fast quench leaves. U is the level at which a charge gains an electron less that at which it loses one. It is given only at sites where every carrier is on or beside the defect, so its mean needn't be the difference of the mean levels. A carrier counts as spread if under about half of it lies in a sphere of 15 atoms' volume. So small a cell can't hold a shallow, hydrogen-like state. A state with no unpaired electron is spin-restricted. Each method has its own state of each charge, which is the lowest that it found, except that one with a spread carrier has to be 0.7 eV lower to count, and one with a carrier trapped elsewhere 0.5 eV. Charges that weren't tried can be lower, as the film itself can trap further carriers. A bond is any contact within 0.45 Å of the covalent radii's sum that no third atom bridges at over 80°. Formation energies have the Fermi level at the method's own valence edge, and exchange atoms with trigonal Se and O₂ molecules. They leave out what the glass itself gained, where undoing the defect shows a gain. An atom's spin or share is that in its Voronoi cell.", "charges_tried": ["+2", "+1", "0", "−1"], "site": "2 of 6", "place_angstrom": [1.49, 7.08, 4.57], "bonds_of_the_O_that_was_there_in_r2scan": "La at 2.37, La at 2.38, La at 2.42, La at 2.60 Å", "the_host_cells_atoms_by_number_of_bonds_in_r2scan": {"La": {"5": 3, "6": 22, "7": 17}, "O": {"3": 2, "4": 45, "5": 16}}, "structure_before_relaxing_made_from_the_r2scan_host": {"lattice_angstrom": [[12.335, 0.01, 0.877], [-0.002, 11.913, -0.196], [0.878, -0.191, 12.396]], "positions_angstrom": {"La1": [11.72, 5.11, 2.46], "La2": [-0.55, 11.29, 6.89], "La3": [0.9, 1.71, 1.1], "La4": [11.91, 8.24, 10.0], "La5": [2.47, 1.95, 6.88], "La6": [9.35, 4.81, 5.57], "La7": [5.28, 7.83, 4.28], "La8": [2.35, 6.82, 10.93], "La9": [1.89, 8.21, 2.51], "La10": [5.73, 7.85, 12.79], "La11": [8.53, 6.84, 8.87], "La12": [2.26, 8.27, 6.53], "La13": [7.99, 1.18, 5.45], "La14": [11.58, 1.24, 11.37], "La15": [8.39, 9.95, 6.96], "La16": [6.01, 4.24, 5.28], "La17": [12.45, 4.73, 8.74], "La18": [10.78, 10.87, 4.15], "La19": [6.68, 4.96, 1.93], "La20": [8.9, 7.6, 3.57], "La21": [12.09, 2.6, 5.4], "La22": [7.6, 1.67, 12.26], "La23": [9.28, 2.29, 2.24], "La24": [8.81, 10.61, 10.52], "La25": [4.78, 1.64, 3.23], "La26": [5.71, 0.94, 9.25], "La27": [4.99, 11.0, 5.89], "La28": [4.18, 5.23, 8.03], "La29": [11.47, 10.15, 0.89], "La30": [1.86, 11.37, 3.78], "La31": [7.36, 10.86, 2.18], "La32": [6.46, 4.61, 10.71], "La33": [4.02, 11.33, 0.02], "La34": [5.31, 8.68, 8.92], "La35": [8.42, 8.11, 0.33], "La36": [2.36, 10.85, 9.66], "La37": [3.16, 4.82, 1.18], "La38": [2.68, 2.66, 10.33], "La39": [10.42, 4.86, 11.69], "La40": [9.26, 2.66, 8.71], "La41": [11.43, 7.8, 6.16], "La42": [2.6, 4.99, 4.57], "O43": [13.7, 0.99, 9.83], "O44": [10.68, 9.62, 11.58], "O45": [9.04, 0.3, 3.48], "O46": [5.75, 0.48, 1.49], "O47": [4.12, 3.51, 6.28], "O48": [9.9, 0.02, 6.37], "O49": [3.83, 12.54, 10.68], "O50": [4.22, 10.81, 8.15], "O51": [10.41, 9.34, 8.23], "O52": [6.82, 8.51, 2.63], "O53": [7.16, 2.91, 3.63], "O54": [9.44, 6.22, 1.58], "O55": [1.07, 9.84, 7.94], "O56": [4.53, 5.93, 11.65], "O57": [6.68, -0.18, 10.95], "O58": [13.6, 3.72, 6.82], "O59": [6.92, 11.98, 7.09], "O60": [12.28, 0.83, 3.84], "O61": [8.77, 4.7, 9.81], "O62": [4.46, 9.42, 14.0], "O63": [2.85, 0.79, 2.04], "O64": [8.97, 3.46, 13.06], "O65": [13.6, 8.9, 11.7], "O66": [9.36, 6.72, 6.78], "O67": [0.82, 0.82, 5.74], "O68": [2.44, 3.52, 12.39], "O69": [7.61, 9.08, 9.07], "O70": [3.99, 6.8, 2.36], "O71": [4.2, 6.32, 5.82], "O72": [7.81, 3.28, 6.62], "O73": [9.55, 9.46, 2.18], "O74": [2.21, 4.11, 8.59], "O75": [9.97, 7.04, 10.69], "O76": [10.15, 0.45, 9.63], "O77": [0.04, 12.14, -0.8], "O78": [4.74, 3.26, 9.47], "O79": [6.17, 6.3, 8.95], "O80": [8.75, 0.69, 0.34], "O81": [6.63, 6.41, 0.06], "O82": [4.5, 4.07, 3.35], "O83": [7.11, 6.02, 4.21], "O84": [11.06, 3.02, 0.91], "O85": [7.36, 2.37, 10.06], "O86": [0.24, 6.95, 7.19], "O87": [5.2, 3.7, 0.49], "O88": [6.73, 9.67, 0.01], "O89": [1.15, 6.62, 0.94], "O90": [3.41, 9.48, 4.81], "O91": [10.41, 3.51, 3.92], "O92": [3.61, 9.33, -1.38], "O93": [6.29, -0.03, 4.3], "O94": [11.18, 3.22, 10.17], "O95": [3.25, 7.37, 8.6], "O96": [12.62, 5.98, 11.01], "O97": [12.51, -1.95, 6.03], "O98": [9.59, 9.13, 5.15], "O99": [1.11, 3.88, 2.87], "O100": [6.24, 9.04, 6.2], "O101": [10.73, 3.74, 7.1], "O102": [12.7, 9.93, 2.89], "O103": [10.87, 6.38, 4.28], "O104": [3.54, 0.73, 5.07], "Se105": [1.49, 7.08, 4.57]}}, "gap_in_hse06_ev": 4.82, "gap_in_r2scan_ev": 3.8, "levels": [{"charges": "+2/+1", "above_valence_edge_in_hse06_ev": 2.33, "below_conduction_edge_in_hse06_ev": 2.5, "above_valence_edge_in_r2scan_ev": 1.41}, {"charges": "+1/0", "above_valence_edge_in_hse06_ev": 1.28, "below_conduction_edge_in_hse06_ev": 3.54, "above_valence_edge_in_r2scan_ev": 0.6}, {"charges": "0/−1", "above_valence_edge_in_hse06_ev": 4.13, "below_conduction_edge_in_hse06_ev": 0.7, "above_valence_edge_in_r2scan_ev": 3.35, "notes_on_hse06": ["Here a carrier lies mainly on the film's atoms beyond the defect's first neighbours at charge −1, in a trap that the film has anyway or that the defect made."]}, {"charges": "+2/0", "above_valence_edge_in_hse06_ev": 1.8, "below_conduction_edge_in_hse06_ev": 3.02, "above_valence_edge_in_r2scan_ev": 1.01}], "vertical_levels": [{"from_charge": "+2", "to_charge": "+1", "above_valence_edge_in_hse06_ev": 4.45, "below_conduction_edge_in_hse06_ev": 0.38}, {"from_charge": "+1", "to_charge": "+2", "above_valence_edge_in_hse06_ev": 0.09, "below_conduction_edge_in_hse06_ev": 4.73}, {"from_charge": "+1", "to_charge": "0", "above_valence_edge_in_hse06_ev": 2.94, "below_conduction_edge_in_hse06_ev": 1.89}, {"from_charge": "0", "to_charge": "+1", "above_valence_edge_in_hse06_ev": 0.2, "below_conduction_edge_in_hse06_ev": 4.63}], "u_by_charge_in_hse06_ev": {"+1": -1.05}, "states_in_hse06": [{"charge": "+2", "unpaired_electrons": 0, "carriers": "on or beside the defect", "lowest_of_the_charges_tried_at_fermi_levels": "below 1.80 eV", "formation_energy_in_r2scan_ev": -0.39, "correction_included_in_hse06_ev": 0.51, "bonds_of_the_added_Se": "O at 1.85, La at 3.16, La at 3.19, La at 3.54 Å", "new_bonds_between_anions": ["O62–Se105 at 1.85 Å"], "unpaired_electrons_tried_in_either_method": [0, 2], "starts": {"HSE06": 2, "r²SCAN": 21}, "largest_force_ev_per_angstrom": 0.013, "relaxed_positions_of_atoms_that_moved_over_0.15_angstrom": {"La2": [-0.34, 11.6, 6.82], "La3": [0.89, 1.09, 1.09], "La4": [11.45, 8.66, 10.03], "La5": [2.69, 1.83, 6.38], "La6": [9.25, 5.08, 5.61], "La7": [5.3, 7.49, 4.45], "La8": [2.04, 6.1, 10.53], "La9": [0.72, 8.9, 0.3], "La10": [5.16, 7.34, 13.37], "La11": [8.41, 6.73, 8.94], "La12": [2.39, 8.18, 7.16], "La13": [8.04, 1.21, 5.71], "La14": [11.58, 1.82, 11.39], "La15": [8.44, 9.48, 6.73], "La16": [5.86, 3.89, 5.43], "La17": [12.6, 4.9, 8.46], "La18": [10.94, 11.31, 4.24], "La19": [6.69, 4.96, 2.1], "La20": [8.83, 7.69, 3.34], "La21": [11.97, 2.7, 5.36], "La22": [7.67, 1.44, 12.5], "La23": [9.33, 2.39, 2.5], "La24": [8.69, 11.1, 9.66], "La25": [4.71, 1.35, 3.2], "La26": [5.79, 1.22, 9.2], "La27": [5.08, 10.75, 6.18], "La28": [4.43, 4.92, 8.3], "La29": [10.2, 10.93, 0.63], "La30": [2.13, 10.66, 3.89], "La31": [7.09, 10.61, 2.98], "La32": [6.69, 4.38, 11.02], "La33": [4.14, 11.16, -0.17], "La34": [5.24, 8.45, 9.68], "La35": [7.53, 8.34, 0.09], "La36": [2.19, 10.83, 9.64], "La37": [3.05, 4.23, 1.2], "La38": [2.67, 2.33, 10.24], "La39": [10.25, 5.05, 11.9], "La40": [9.44, 2.88, 8.69], "La41": [11.56, 7.94, 5.87], "La42": [2.5, 5.16, 4.57], "O43": [13.96, 0.93, 9.27], "O44": [9.74, 9.93, 11.31], "O45": [8.89, 0.23, 3.61], "O46": [5.91, -0.02, 1.63], "O47": [4.82, 2.6, 7.25], "O48": [10.29, 0.85, 6.28], "O49": [3.96, 12.33, 10.42], "O50": [4.05, 9.88, 8.2], "O51": [10.28, 9.94, 8.22], "O52": [6.22, 8.33, 2.42], "O54": [8.65, 6.39, 1.49], "O55": [0.9, 9.79, 7.91], "O56": [3.86, 5.83, 12.14], "O59": [7.28, 11.74, 7.38], "O60": [11.47, 1.48, 3.3], "O62": [3.44, 8.8, 14.47], "O63": [2.89, 0.22, 2.04], "O64": [8.63, 3.57, 12.78], "O65": [12.7, 9.56, 11.76], "O66": [9.44, 7.17, 6.88], "O67": [0.86, 0.77, 5.11], "O68": [2.35, 2.96, 12.4], "O69": [7.43, 8.88, 8.82], "O70": [4.43, 5.82, 2.76], "O71": [4.43, 5.75, 6.0], "O72": [7.9, 3.4, 6.7], "O73": [8.86, 9.46, 1.76], "O74": [2.23, 4.32, 9.01], "O75": [9.73, 7.14, 10.81], "O76": [10.46, 0.82, 9.55], "O77": [0.08, 12.62, -1.25], "O78": [4.84, 3.28, 10.04], "O79": [6.19, 6.09, 9.34], "O80": [9.11, 1.05, 0.43], "O81": [6.09, 6.27, 0.17], "O82": [3.88, 3.15, 4.45], "O83": [7.23, 5.98, 4.4], "O84": [10.65, 3.67, 0.9], "O85": [7.61, 2.16, 10.14], "O86": [1.03, 6.61, 5.92], "O87": [5.05, 3.05, 1.07], "O88": [5.3, 9.06, -0.49], "O89": [-0.28, 6.73, -0.13], "O90": [3.61, 9.11, 5.26], "O91": [10.27, 3.85, 4.02], "O92": [2.5, 9.58, -1.08], "O93": [6.22, 0.2, 4.69], "O94": [11.33, 3.7, 10.11], "O95": [3.5, 7.04, 8.89], "O96": [12.88, 6.85, 9.74], "O98": [9.76, 9.35, 4.83], "O99": [1.16, 4.19, 2.85], "O100": [6.66, 9.28, 5.18], "O101": [10.8, 4.08, 7.08], "O102": [12.15, 10.72, 2.24], "O103": [10.73, 6.6, 4.14], "O104": [3.61, 0.1, 5.11], "Se105": [1.57, 7.63, 2.84]}}, {"charge": "+1", "unpaired_electrons": 1, "carriers": "on or beside the defect", "formation_energy_in_r2scan_ev": 1.02, "correction_included_in_hse06_ev": 0.18, "bonds_of_the_added_Se": "La at 2.98, La at 3.07, La at 3.15, La at 3.46 Å", "atoms_with_most_spin": [{"atom": "Se105", "spin": 0.5}, {"atom": "O62", "spin": 0.39, "from_the_added_atom_angstrom": 2.5, "bonds": "La at 2.43, La at 2.44, La at 2.51, La at 2.77 Å"}], "unpaired_electrons_tried_in_either_method": [1], "starts": {"HSE06": 1, "r²SCAN": 26}, "largest_force_ev_per_angstrom": 0.006, "relaxed_positions_of_atoms_that_moved_over_0.15_angstrom": {"La2": [-0.33, 11.58, 6.81], "La3": [0.86, 1.22, 1.1], "La4": [11.47, 8.64, 10.06], "La5": [2.68, 1.8, 6.33], "La6": [9.24, 5.08, 5.64], "La7": [5.3, 7.47, 4.47], "La8": [2.06, 6.07, 10.57], "La9": [0.83, 8.95, 0.33], "La10": [5.16, 7.36, 13.43], "La11": [8.42, 6.72, 8.95], "La12": [2.41, 8.17, 7.15], "La13": [8.04, 1.2, 5.73], "La14": [11.56, 1.81, 11.41], "La15": [8.47, 9.46, 6.73], "La16": [5.85, 3.88, 5.43], "La17": [12.6, 4.88, 8.48], "La18": [10.97, 11.3, 4.26], "La19": [6.69, 4.96, 2.1], "La20": [8.8, 7.69, 3.35], "La21": [11.96, 2.69, 5.37], "La22": [7.66, 1.42, 12.49], "La23": [9.31, 2.39, 2.5], "La24": [8.68, 11.07, 9.68], "La25": [4.72, 1.37, 3.2], "La26": [5.78, 1.19, 9.23], "La27": [5.08, 10.75, 6.16], "La28": [4.42, 4.91, 8.29], "La29": [10.23, 10.91, 0.66], "La30": [2.18, 10.58, 3.75], "La31": [7.1, 10.61, 2.99], "La32": [6.67, 4.38, 11.03], "La33": [4.09, 11.11, -0.1], "La34": [5.23, 8.44, 9.69], "La35": [7.52, 8.33, 0.1], "La36": [2.19, 10.82, 9.63], "La37": [3.06, 4.24, 1.19], "La38": [2.66, 2.32, 10.21], "La39": [10.24, 5.04, 11.9], "La40": [9.43, 2.86, 8.71], "La41": [11.61, 7.91, 5.82], "La42": [2.47, 5.14, 4.56], "O43": [13.95, 0.9, 9.22], "O44": [9.76, 9.92, 11.33], "O45": [8.88, 0.21, 3.63], "O46": [5.9, -0.03, 1.65], "O47": [4.8, 2.55, 7.24], "O48": [10.27, 0.81, 6.3], "O49": [3.95, 12.33, 10.41], "O50": [4.05, 9.87, 8.17], "O51": [10.29, 9.94, 8.23], "O52": [6.28, 8.29, 2.44], "O54": [8.68, 6.37, 1.5], "O55": [0.9, 9.76, 7.91], "O56": [3.95, 5.83, 12.12], "O59": [7.27, 11.72, 7.39], "O60": [11.42, 1.48, 3.31], "O62": [3.74, 9.24, 14.12], "O63": [2.88, 0.45, 1.97], "O64": [8.66, 3.54, 12.8], "O65": [12.71, 9.58, 11.77], "O66": [9.46, 7.17, 6.89], "O67": [0.82, 0.76, 5.09], "O68": [2.32, 3.07, 12.33], "O69": [7.45, 8.88, 8.83], "O70": [4.46, 5.78, 2.77], "O71": [4.41, 5.74, 5.99], "O72": [7.89, 3.38, 6.71], "O73": [8.87, 9.46, 1.77], "O74": [2.23, 4.31, 9.0], "O75": [9.73, 7.13, 10.82], "O76": [10.45, 0.81, 9.56], "O77": [0.1, 12.66, -1.25], "O78": [4.83, 3.27, 10.02], "O79": [6.19, 6.08, 9.32], "O80": [9.1, 1.02, 0.45], "O81": [6.14, 6.27, 0.16], "O82": [3.87, 3.14, 4.46], "O83": [7.23, 5.95, 4.43], "O84": [10.66, 3.66, 0.93], "O85": [7.6, 2.15, 10.16], "O86": [1.03, 6.59, 5.98], "O87": [5.06, 3.1, 1.01], "O88": [5.3, 9.04, -0.48], "O89": [-0.19, 6.75, -0.07], "O90": [3.64, 9.09, 5.25], "O91": [10.23, 3.83, 4.04], "O92": [2.51, 9.56, -1.21], "O93": [6.22, 0.19, 4.7], "O94": [11.32, 3.67, 10.12], "O95": [3.5, 7.03, 8.88], "O96": [12.83, 6.79, 9.83], "O98": [9.79, 9.33, 4.83], "O99": [1.14, 4.07, 2.85], "O100": [6.67, 9.27, 5.19], "O101": [10.78, 4.06, 7.1], "O102": [12.21, 10.76, 2.26], "O103": [10.68, 6.57, 4.15], "O104": [3.6, 0.07, 5.03], "Se105": [1.59, 7.53, 2.83]}}, {"charge": "0", "unpaired_electrons": 0, "lowest_of_the_charges_tried_at_fermi_levels": "above 1.80 eV and below 4.13 eV", "formation_energy_in_r2scan_ev": 1.62, "bonds_of_the_added_Se": "La at 2.96, La at 3.03, La at 3.09, La at 3.20, La at 3.21, La at 3.34 Å", "unpaired_electrons_tried_in_either_method": [0], "starts": {"HSE06": 2, "r²SCAN": 20}, "largest_force_ev_per_angstrom": 0.041, "relaxed_positions_of_atoms_that_moved_over_0.15_angstrom": {"La1": [11.72, 5.24, 2.56], "La2": [-0.32, 11.46, 6.83], "La4": [11.55, 8.52, 10.17], "La5": [2.63, 1.71, 6.26], "La6": [9.2, 5.03, 5.67], "La7": [5.32, 7.4, 4.47], "La8": [2.05, 5.78, 10.72], "La9": [0.98, 8.91, 0.35], "La10": [5.16, 7.53, 13.51], "La11": [8.44, 6.74, 8.96], "La12": [2.51, 8.12, 7.09], "La13": [8.04, 1.15, 5.69], "La14": [11.58, 1.68, 11.41], "La15": [8.47, 9.47, 6.75], "La16": [5.82, 3.82, 5.39], "La17": [12.59, 4.79, 8.51], "La18": [11.02, 11.23, 4.28], "La20": [8.79, 7.69, 3.38], "La21": [11.87, 2.59, 5.4], "La22": [7.72, 1.46, 12.46], "La23": [9.34, 2.36, 2.47], "La24": [8.73, 10.91, 9.77], "La25": [4.67, 1.38, 3.14], "La26": [5.88, 1.21, 9.14], "La27": [5.07, 10.74, 6.11], "La28": [4.41, 4.9, 8.25], "La29": [10.32, 10.85, 0.76], "La30": [2.19, 10.34, 3.7], "La31": [7.08, 10.63, 2.94], "La32": [6.73, 4.41, 10.99], "La33": [4.07, 11.22, -0.15], "La34": [5.2, 8.37, 9.74], "La35": [7.55, 8.29, 0.13], "La36": [2.24, 10.77, 9.6], "La37": [3.15, 4.36, 1.12], "La38": [2.72, 2.26, 10.09], "La39": [10.41, 5.06, 11.83], "La40": [9.45, 2.79, 8.73], "La41": [11.61, 7.82, 5.86], "La42": [2.42, 5.05, 4.53], "O43": [13.89, 0.78, 9.14], "O44": [9.88, 9.84, 11.39], "O45": [8.89, 0.16, 3.65], "O46": [5.91, 0.04, 1.62], "O47": [4.75, 2.45, 7.2], "O48": [10.25, 0.75, 6.34], "O49": [4.05, 12.3, 10.14], "O50": [4.06, 9.74, 8.09], "O51": [10.32, 9.78, 8.28], "O52": [6.31, 8.26, 2.47], "O53": [6.92, 2.9, 3.56], "O54": [8.75, 6.38, 1.49], "O55": [0.94, 9.59, 7.96], "O56": [3.95, 6.05, 12.17], "O58": [13.63, 3.55, 6.71], "O59": [7.25, 11.69, 7.32], "O60": [11.41, 1.38, 3.29], "O62": [3.96, 9.6, 14.0], "O63": [2.97, 1.03, 1.54], "O64": [8.85, 3.53, 12.82], "O65": [12.8, 9.58, 11.82], "O66": [9.39, 7.13, 6.88], "O67": [0.74, 0.67, 5.11], "O68": [2.37, 3.53, 12.01], "O69": [7.44, 8.89, 8.86], "O70": [4.47, 5.77, 2.76], "O71": [4.33, 5.73, 5.95], "O73": [8.88, 9.46, 1.82], "O74": [2.25, 4.18, 8.84], "O75": [9.69, 7.12, 10.86], "O76": [10.43, 0.69, 9.58], "O77": [0.29, 12.79, -1.25], "O78": [4.88, 3.33, 9.97], "O79": [6.2, 6.09, 9.27], "O80": [9.14, 0.93, 0.48], "O81": [6.13, 6.3, 0.17], "O82": [3.83, 3.12, 4.44], "O83": [7.21, 5.9, 4.44], "O84": [10.83, 3.52, 1.0], "O85": [7.63, 2.24, 10.17], "O86": [0.99, 6.53, 6.14], "O87": [5.19, 3.32, 0.81], "O88": [5.35, 9.08, -0.49], "O89": [-0.18, 6.74, -0.01], "O90": [3.66, 9.04, 5.18], "O91": [10.19, 3.75, 4.09], "O92": [2.58, 9.62, -1.27], "O93": [6.2, 0.17, 4.68], "O94": [11.32, 3.51, 10.13], "O95": [3.39, 6.93, 8.93], "O96": [12.48, 6.37, 10.23], "O98": [9.81, 9.29, 4.87], "O99": [1.13, 3.84, 2.66], "O100": [6.67, 9.24, 5.2], "O101": [10.76, 4.0, 7.11], "O102": [12.2, 10.51, 2.36], "O103": [10.58, 6.49, 4.22], "O104": [3.55, 0.01, 4.89], "Se105": [1.48, 7.33, 2.88]}}, {"charge": "−1", "unpaired_electrons": 1, "carriers": "some trapped elsewhere in the film", "lowest_of_the_charges_tried_at_fermi_levels": "above 4.13 eV", "formation_energy_in_r2scan_ev": 4.97, "correction_included_in_hse06_ev": -0.11, "bonds_of_the_added_Se": "La at 2.97, La at 3.02, La at 3.06, La at 3.19, La at 3.23, La at 3.30 Å", "atoms_with_most_spin": [{"atom": "La11", "spin": 0.12, "from_the_added_atom_angstrom": 7.5, "bonds": "O at 2.28, O at 2.34, O at 2.34, O at 2.35, O at 2.37 Å"}, {"atom": "La7", "spin": 0.11, "from_the_added_atom_angstrom": 4.3, "bonds": "O at 2.40, O at 2.40, O at 2.44, O at 2.46, O at 2.48, O at 2.59 Å"}], "other_minima": [{"uncorrected_energy_over_this_in_hse06_ev": 0.24, "unpaired_electrons": 1}], "unpaired_electrons_tried_in_either_method": [1], "starts": {"HSE06": 4, "r²SCAN": 23}, "largest_force_ev_per_angstrom": 0.026, "relaxed_positions_of_atoms_that_moved_over_0.15_angstrom": {"La2": [-0.32, 11.47, 6.81], "La4": [11.53, 8.52, 10.11], "La5": [2.65, 1.72, 6.25], "La6": [9.19, 5.06, 5.69], "La7": [5.44, 7.37, 4.6], "La8": [2.06, 5.79, 10.7], "La9": [0.98, 8.89, 0.33], "La10": [5.17, 7.54, 13.61], "La11": [8.38, 6.69, 8.93], "La12": [2.54, 8.14, 7.1], "La13": [8.07, 1.1, 5.72], "La14": [11.59, 1.7, 11.41], "La15": [8.45, 9.34, 6.75], "La16": [5.84, 3.78, 5.47], "La17": [12.61, 4.81, 8.49], "La18": [11.03, 11.21, 4.26], "La20": [8.84, 7.68, 3.31], "La21": [11.87, 2.58, 5.41], "La22": [7.73, 1.43, 12.47], "La23": [9.35, 2.35, 2.49], "La24": [8.73, 10.95, 9.72], "La25": [4.7, 1.41, 3.14], "La26": [5.89, 1.2, 9.15], "La27": [5.09, 10.76, 6.11], "La28": [4.5, 5.0, 8.28], "La29": [10.32, 10.84, 0.72], "La30": [2.22, 10.35, 3.71], "La31": [7.08, 10.62, 2.95], "La32": [6.75, 4.38, 11.05], "La33": [4.06, 11.22, -0.13], "La34": [5.22, 8.41, 9.78], "La35": [7.52, 8.29, 0.09], "La36": [2.23, 10.79, 9.59], "La37": [3.15, 4.4, 1.12], "La38": [2.75, 2.29, 10.05], "La39": [10.42, 5.08, 11.82], "La40": [9.48, 2.78, 8.72], "La41": [11.64, 7.82, 5.85], "La42": [2.46, 5.07, 4.54], "O43": [13.91, 0.81, 9.14], "O44": [9.88, 9.84, 11.34], "O45": [8.91, 0.15, 3.65], "O46": [5.91, 0.04, 1.63], "O47": [4.81, 2.36, 7.19], "O48": [10.31, 0.77, 6.34], "O49": [4.05, 12.32, 10.16], "O50": [4.07, 9.79, 8.1], "O51": [10.31, 9.84, 8.24], "O52": [6.32, 8.27, 2.51], "O53": [6.91, 2.91, 3.59], "O54": [8.77, 6.39, 1.43], "O55": [0.95, 9.6, 7.93], "O56": [3.88, 6.12, 12.23], "O58": [13.63, 3.56, 6.7], "O59": [7.29, 11.63, 7.36], "O60": [11.43, 1.37, 3.28], "O62": [3.94, 9.6, 14.0], "O63": [2.95, 1.0, 1.57], "O64": [8.84, 3.52, 12.81], "O65": [12.8, 9.56, 11.79], "O66": [9.6, 7.09, 6.98], "O67": [0.78, 0.68, 5.1], "O68": [2.39, 3.55, 11.97], "O69": [7.5, 8.88, 8.98], "O70": [4.47, 5.76, 2.82], "O71": [4.26, 5.7, 5.95], "O73": [8.85, 9.47, 1.76], "O74": [2.3, 4.22, 8.81], "O75": [9.68, 7.11, 10.83], "O76": [10.48, 0.71, 9.57], "O77": [0.3, 12.8, -1.26], "O78": [4.92, 3.33, 9.94], "O79": [6.17, 6.12, 9.51], "O80": [9.14, 0.94, 0.47], "O81": [6.09, 6.29, 0.22], "O82": [3.85, 3.11, 4.49], "O83": [7.34, 5.93, 4.3], "O84": [10.84, 3.51, 1.02], "O85": [7.67, 2.19, 10.17], "O86": [1.03, 6.54, 6.14], "O87": [5.17, 3.29, 0.84], "O88": [5.32, 9.08, -0.43], "O89": [-0.2, 6.72, -0.02], "O90": [3.7, 9.03, 5.19], "O91": [10.19, 3.75, 4.1], "O92": [2.57, 9.66, -1.27], "O93": [6.21, 0.2, 4.68], "O94": [11.35, 3.53, 10.13], "O95": [3.42, 6.96, 8.95], "O96": [12.49, 6.39, 10.22], "O98": [9.81, 9.27, 4.88], "O99": [1.16, 3.83, 2.61], "O100": [6.7, 9.33, 5.16], "O101": [10.78, 3.99, 7.12], "O102": [12.13, 10.45, 2.33], "O103": [10.59, 6.48, 4.22], "O104": [3.57, 0.01, 4.89], "Se105": [1.47, 7.32, 2.87]}}]}